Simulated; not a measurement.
{"formula": "Sr4Cu3Au", "space_group": "Pmm2", "property": "plasma frequency and Fermi velocity", "method": {"name": "r²SCAN", "program": "The DFT code and BoltzTraP2 26.3.1", "known_error": "In our tests on 28 metals, its plasma frequencies missed the measured ones by 13% in the median and were mostly too high, most of all in the magnets Fe and FeSn, at 1.7 and 2.6 times the measured."}, "notes": ["BoltzTraP2 interpolated the bands from 2700 irreducible k-points. The sums over the Fermi surface are at 300 K, without spin–orbit coupling. The plasma frequency is Drude's, unscreened. All electrons are taken to have one mean free path λ, which isn't calculated. Correlations that make electrons heavier are left out."], "structure": {"cell": {"a": 4.456, "b": 4.458, "c": 11.491}, "sites": [["Sr", "1a", 0, 0, 0], ["Sr", "1b", 0, 0.5, 0.4974], ["Sr", "1c", 0.5, 0, 0.7177], ["Sr", "1d", 0.5, 0.5, 0.2186], ["Cu", "1a", 0, 0, 0.3084], ["Cu", "1b", 0, 0.5, 0.7982], ["Cu", "1c", 0.5, 0, 0.4082], ["Au", "1d", 0.5, 0.5, 0.9224]], "relaxed_in": "r²SCAN", "starting_structure": "a calculated one from the Alexandria database"}, "values": {"plasma_frequency_eV": 3.96, "rms_fermi_velocity_1e5_m_per_s": 5.49, "resistivity_times_mean_free_path_1e-16_ohm_m2": 18.9, "lowest_plasma_frequency_eV": 2.94, "highest_plasma_frequency_eV": 4.73, "resistivity_times_mean_free_path_along_best_axis_1e-16_ohm_m2": 14.2, "resistivity_times_mean_free_path_along_worst_axis_1e-16_ohm_m2": 32.2}, "ground_state": {"method": "r²SCAN", "program": "dft", "energy_above_hull_meV_per_atom": 33, "magnetic_order": "none"}, "notes_on_the_results": {"notes": ["The plasma frequency is 4.73 eV along a, 4.01 along b and 2.94 along c, with a root mean square of 3.96. On their own k-mesh, these sums have 0.57 states per eV and atom at the Fermi level.", "The resistivity times λ is 14.2 × 10⁻¹⁶ Ω m² along a, 17.5 along b and 32.2 along c, with a harmonic mean of 18.9."]}, "run_times": {"this_property": ["r²SCAN single point with band energies (8 atoms, 196 k-points, bands at 72 k-points): 36 s on 4 vCPUs (AMD EPYC).", "r²SCAN single point with band energies, 9 runs (8 atoms, 196 k-points): from 13 s (bands at 168 k-points) to 53 s (bands at 1,350 k-points) on 16 vCPUs (AMD EPYC), summing to 4.5 min.", "BoltzTraP2, band interpolation and Boltzmann transport, 5 runs (8 atoms): from 5 s (4 bands, 72 irreducible k-points) to 61 s (5 bands, 2,700 irreducible k-points) on 4 vCPUs (AMD EPYC), summing to 87 s.", "Together these used 80 vCPU-minutes."]}}